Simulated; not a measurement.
{"material": "amorphous Be₀.₆Ga₀.₄O₁.₂ on 4H-SiC", "family": "amorphous insulators on GaN and silicon carbide", "design": {"channel": "4H-SiC", "host": "Be", "guest": "Ga", "share": 0.4, "nitrogen": 0}, "what": "band alignment of amorphous Be₀.₆Ga₀.₄O₁.₂ on 4H-SiC(0001)", "method": "The line-up is the mean of 10 stacks in r²SCAN, and the insulator's edges are the median of 6 vibrating cells in dielectric-dependent PBE0. All were quenched with the learned potential PET-MAD. The channel's edges are HSE06's, with spin–orbit coupling. The code is our DFT code, but for the channel's lattice and spin–orbit shift and the permittivity, which are VASP's. The interfaces are abrupt, with no interlayer. A stack has a gap if r²SCAN gives it over 0.3 eV at its one k-point. The others are averaged in, and the barriers are unsound if they are the majority. The optical permittivity is from r²SCAN in VASP.", "check_against_measurements": {"summary": "Barriers for holes were compared with 18 photoemission values from three groups, mostly of simple oxides on GaN. A change of insulator within one group's values was 0.63 eV off, against 1.03 eV for predicting no change, but among the metal oxides alone it was hardly better than predicting no change. Barriers for electrons failed the same check (1.6 eV off, no better than no change), and oxynitrides, the interface's own dipole and the other properties are unchecked.", "properties": {"barrier for holes": {"bar": "missed, with an error in a change of 0.63 eV, where 0.5 was allowed and predicting no change gives 1.03", "least_change_taken_as_resolved": "0.65 eV"}}, "failed": {"barrier for electrons": "an error in a change of 1.63 eV, against a bar of 0.50 and 1.60 for predicting no change"}}, "known_limit": "Against 12 measured cases on GaN and SiC, ten of this method's conduction edges were within about 0.8 eV, as often high as low. MgO's was about 3 eV too low, and that of an oxide of Al and Ti 1.5 eV too high. So a change in the barrier for electrons between insulators was no better than predicting none.", "caveats": ["By our own rule, a cell is partly crystallised if its cations' strongest Bragg peak is over half a perfect crystal's. Glassy ones have 0.15 to 0.4 of it, and some lie between.", "The hybrid's gaps of these glasses can miss those of real films by about 2 eV either way. Silica's is 9.9 eV against a measured 8.9 (Afanas'ev and Stesmans, 2000), and MgO's barriers on GaN are 2.3 eV for holes and 0.1 for electrons, against a measured 1.2 and 2.8 (Supardan and colleagues, 2019)."], "percent_of_stacks_with_a_gap": 100.0, "channel_gap_ev": 3.137, "values": {"electron_barrier_ev": 0.323, "hole_barrier_ev": 2.822, "insulator_gap_ev": 6.283, "density_g_cm3": 3.628, "optical_permittivity": 2.887}, "standard_errors_of_sampling": {"electron_barrier_ev": 0.091, "hole_barrier_ev": 0.106, "insulator_gap_ev": 0.06, "density_g_cm3": 0.039, "optical_permittivity": 0.018}, "partly_crystallised_but_counted_with_the_rest": {"stacks": "0 of 10", "cells_of_the_glass": "0 of 6"}, "definitions": "The barrier for holes is the channel's valence edge less the insulator's, and that for electrons is the insulator's conduction edge less the channel's. By our own rule, the glass's valence edge passes over one filled level for every 20 anions, which in oxides usually puts it 0.2 to 0.7 eV under the highest, and with nitrogen can put it further. Its conduction edge passes over up to as many empty levels that are spread over fewer than ten atoms.", "run_times": ["r²SCAN and HSE06 on the channel's crystal in our DFT code (8 atoms): 8 s on 16 vCPUs (Intel Xeon).", "melt, quench and vibrations of the glass with PET-MAD, 6 runs (132 atoms): 1,342 to 3,944 s each on 4 vCPUs (AMD EPYC, Intel Xeon).", "r²SCAN relaxation of the glass in our DFT code, 6 runs (132 atoms): 163 to 310 s each on 16 vCPUs (AMD EPYC, Intel Xeon).", "levels of the glass in our DFT code, once with HSE06 and twice with dielectric-dependent PBE0, 6 runs (132 atoms): 235 to 368 s each on 16 vCPUs (AMD EPYC).", "melt and quench of the insulator on the channel with PET-MAD, 10 runs (312 atoms): 1,111 to 2,030 s each on 16 vCPUs (AMD EPYC, Intel Xeon).", "r²SCAN relaxation of the stack in our DFT code, 10 runs (408 atoms): 154 to 511 s each on 16 vCPUs (AMD EPYC, Intel Xeon)."]}